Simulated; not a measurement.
{"material": "Ccce AuSn₄(001) on P-3m1 NiTe₂(0001)", "family": "joints between two conductors", "design": {"substrate": "NiTe2", "film": "AuSn4", "fit": 1}, "method": "One abrupt interface between two stoichiometric slabs in vacuum, at 0 K, with the film strained to the substrate. Indices are on the axes of each space group's standard setting. Each crystal was relaxed beforehand in r²SCAN+rVV10 in VASP. The learned potential PET-MAD ranked its faces and endings, and with D3 chose the arrangement, and but for magnetic metals and some other magnets set the film's thinning and inner displacements and each slab's far face, which DFT holds as they are. r²SCAN+rVV10 in our DFT code (PAW, 480 eV, dipole correction) relaxed up to 6 Å on each side of the interface, and the same atoms of each slab alone, for up to three pairs of endings. The values are those of the pair with the highest work of separation less the cost of its two cuts, which is the potential's less what the bare slabs gain in DFT.", "check_against_measurements": {"summary": "The works were compared with published values for 30 pairs. The 6 pairs of solid elements, whose values rest on estimated surface energies, were 0.27 J/m² off (root mean square), but the 24 of a metal on a carbide, nitride or boride, mostly measured as liquid drops and then raised by 28% (the median by which the solid metals' calculated surface energies exceed their liquids' measured surface tensions), were 1.3 J/m² too high on average, and their differences hardly beat predicting none (1.15 against 1.26 J/m²). The work functions of 41 faces, nearly all of elements, were 0.31 eV off, and 0.11 eV too low on average. Works between other compounds, and the distance, are unchecked. About a fifth of the library was added after this comparison: most of its magnets, ordered alloys and semimetals, every crystal of over 24 atoms, and those with Pr, Nd or a noble gas.", "properties": {"work of separation": {"bar": "missed, with an error in a change of 1.18 J/m², against a bar of 0.45 and 1.44 for predicting no change", "least_change_taken_as_resolved": "1.45 J/m²"}, "contact potential": {"bar": "missed, with an error in a change of 0.41 eV, against a bar of 0.30 and 0.82 for predicting no change", "least_change_taken_as_resolved": "0.45 eV"}}}, "warnings": ["Nothing tests how far the two crystals would react in time, or whether this interface could be grown. Other faces, endings or oxygen contents can give very different values."], "substrate": {"formula": "NiTe2", "space_group": "P-3m1", "lattice_lengths_A": [3.849, 3.849, 5.288], "face": "(0001)", "cells_in_the_ending": 1, "outer_planes_before_relaxing": "Te, Ni at 1.3 Å, Te at 2.6 Å", "on_the_relaxed_bare_face": "each element's outermost atom lies at a depth of 0.0 Å for Te and 1.3 Å for Ni", "bare_work_function_eV": 4.68}, "film": {"formula": "AuSn4", "space_group": "Ccce", "lattice_lengths_A": [6.533, 11.803, 6.516], "face": "(001)", "cells_in_the_ending": 1, "outer_planes_before_relaxing": "Sn₂, Au at 1.1 Å, Sn₂ at 2.2 Å", "on_the_relaxed_bare_face": "each element's outermost atom lies at a depth of 0.0 Å for Sn and 1.2 Å for Au", "note": "The lattice lengths are the unstrained crystal's, and the bare levels the strained film's.", "bare_work_function_eV": 4.36}, "fit": "1 cell of AuSn₄(001) on 3 of NiTe₂(0001), with [110] along [1-100], in 38.5 Å² and 47 atoms; the film is strained by +2.1% and −2.2% in the plane and +0.3% along its normal", "values": {"work_of_separation_J_per_m2": 0.77, "shortest_distance_across_A": 3.05, "contact_potential_eV": -0.32}, "standard_errors": {}, "definitions": {"work_of_separation_J_per_m2": "The energy to part the interface into two relaxed slabs, with the film still strained.", "shortest_distance_across_A": "The shortest distance between an atom of the substrate and one of the film.", "contact_potential_eV": "The film's work function less the substrate's, on the bare faces that join."}, "search": ["the learned potential PET-MAD, with D3's dispersion, relaxed 32 placings, and has a work of separation of 0.72 J/m² for this one", "NiTe₂ ends, before relaxing and in one cell of its face, in Te, Ni at 1.3 Å, Te at 2.6 Å", "AuSn₄ ends, before relaxing and in one cell of its face, in Sn₂, Au at 1.1 Å, Sn₂ at 2.2 Å"], "other_endings": [], "bonding": "shortest distance across 3.05 Å (Sn–Te, the film's atom first); contacts within 1.17 times their covalent radii and 0.7 Å of both atoms' shortest: Sn–Te 7.8 per nm² at 3.05–3.18 Å", "structure": {"cell_A": [[0.0, 6.667, 0.0], [-5.774, -3.333, 0.0], [0.0, 0.0, 40.96]], "symbols": "Te Ni Te Te Ni Te Te Ni Te Te Ni Te Te Ni Te Te Ni Te Te Ni Te Te Ni Te Te Ni Te Sn Sn Au Sn Sn Sn Sn Au Sn Sn Sn Sn Au Sn Sn Sn Sn Au Sn Sn", "substrate_atoms": 27, "positions_from_the_learned_potential_A": [[-1.92, 1.11, 6.74], [-3.85, -0.01, 8.07], [-3.85, 2.22, 9.35], [-1.92, 1.11, 12.08], [-3.85, 0.0, 13.39], [-3.85, 2.22, 14.69], [-1.93, 1.12, 17.43], [-3.88, 0.01, 18.67], [-3.87, 2.21, 19.99], [-3.85, 4.44, 6.74], [-5.77, 3.33, 8.07], [-0.0, 2.22, 9.35], [-3.85, -2.22, 12.08], [0.0, 0.0, 13.39], [-0.0, 2.22, 14.69], [-3.83, -2.19, 17.38], [-5.76, 3.34, 18.68], [-0.0, 2.21, 19.98], [-0.0, 4.44, 6.74], [-1.92, 3.33, 8.07], [-1.93, 5.55, 9.35], [-0.0, 4.44, 12.08], [-1.92, 3.33, 13.39], [-1.92, 5.56, 14.69], [-0.04, 4.49, 17.37], [-1.93, 3.36, 18.71], [-1.91, 5.52, 20.15], [-0.74, 0.67, 34.21], [-3.0, 2.99, 34.22], [-1.88, 5.16, 32.98], [-4.63, -1.35, 32.3], [-4.9, 1.7, 32.3], [-1.62, 0.41, 30.99], [-2.14, 3.26, 30.99], [-4.77, 3.5, 29.99], [-3.57, -0.75, 28.92], [-0.2, 4.42, 28.92], [-0.68, 0.92, 27.8], [-3.08, 2.75, 27.8], [-1.87, 5.16, 26.68], [-4.53, -1.27, 25.8], [-4.99, 1.6, 25.78], [-1.73, 0.34, 24.39], [-2.01, 3.39, 24.35], [-4.77, 3.51, 23.79], [-3.78, -0.96, 22.52], [-5.77, 1.35, 22.44]], "relaxed_positions_A": [[-1.92, 1.11, 6.74], [-3.85, -0.01, 8.07], [-3.85, 2.22, 9.35], [-1.92, 1.11, 12.08], [-3.85, 0.0, 13.39], [-3.85, 2.22, 14.69], [-1.94, 1.12, 17.4], [-3.89, 0.02, 18.65], [-3.88, 2.21, 19.98], [-3.85, 4.44, 6.74], [-5.77, 3.33, 8.07], [-0.0, 2.22, 9.35], [-3.85, -2.22, 12.08], [0.0, 0.0, 13.39], [0.0, 2.22, 14.69], [-3.85, -2.18, 17.37], [-5.77, 3.34, 18.67], [-0.02, 2.22, 19.97], [-0.0, 4.44, 6.74], [-1.92, 3.33, 8.07], [-1.93, 5.55, 9.35], [0.0, 4.44, 12.08], [-1.92, 3.33, 13.39], [-1.92, 5.56, 14.69], [-0.05, 4.49, 17.34], [-1.94, 3.36, 18.66], [-1.93, 5.53, 20.1], [-0.74, 0.65, 34.21], [-3.0, 2.97, 34.21], [-1.88, 5.15, 32.98], [-4.63, -1.37, 32.29], [-4.9, 1.68, 32.3], [-1.62, 0.39, 30.99], [-2.14, 3.24, 30.99], [-4.77, 3.48, 29.99], [-3.56, -0.77, 28.91], [-0.2, 4.4, 28.92], [-0.68, 0.9, 27.8], [-3.08, 2.73, 27.8], [-1.86, 5.14, 26.66], [-4.54, -1.27, 25.82], [-4.96, 1.59, 25.77], [-1.73, 0.33, 24.4], [-2.0, 3.4, 24.32], [-4.77, 3.52, 23.79], [-3.76, -0.94, 22.53], [-5.76, 1.37, 22.41]], "largest_force_eV_per_A": 0.02}, "run_times": ["structure search with the learned potential PET-MAD and D3 (47 atoms): 85 s on 16 vCPUs (Intel Xeon).", "r²SCAN+rVV10 relaxation of a slab in our DFT code, 3 runs (20 to 47 atoms): 36 to 154 s each on 16 vCPUs (Intel Xeon).", "r²SCAN+rVV10 single point of a slab in our DFT code, 3 runs (20 to 47 atoms): 32 to 177 s each on 16 vCPUs (AMD EPYC, Intel Xeon)."]}